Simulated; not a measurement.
{"formula": "Sr4InSi", "space_group": "C2/c", "property": "magnetic ground state among collinear orders", "method": {"name": "r²SCAN", "program": "dft", "known_error": "On metals with no moment on V to Ni or in an f shell in our tests, it told rightly whether a magnet has a net moment or is an antiferromagnet in 4 of 7, gave moments to 7 of 18 that have no magnetic order, and made weak magnets' moments several times too large. Its competing phases and elements may have used any of our builds. Put on one zero, their energies agreed within 0.13 meV per atom in nine of ten, but about one magnetic run in fifty ended in another state."}, "notes": ["The moments are spins alone, and a site's is that within a sphere whose radius is about 0.4 of its atom's shortest bond."], "caution": "Some of these results are doubtful; see the notes after them.", "values": {"magnetic_order": "ferromagnetic", "kind_of_order_is_decided_in_this_method": false, "net_moment_μB_per_formula_unit": 0.19, "magnetisation_T": 0.01, "site_moments_μB": {"In": 0.13}, "spin_polarisation_at_fermi_level_percent": -68, "list_of_orders": [{"order": "parallel spins", "energy_meV_per_magnetic_atom": 0}, {"order": "no moments", "energy_meV_per_magnetic_atom": 0.6}]}, "structure": {"cell": {"a": 9.482, "b": 14.61, "c": 6.903, "beta": 105.87}, "sites": [["Sr", "8f", 0.1089, 0.1682, 0.0394], ["Sr", "8f", 0.2076, 0.429, 0.4072], ["In", "4e", 0, 0.6356, 0.25], ["Si", "4e", 0, 0.0011, 0.25]], "relaxed_in": "r²SCAN", "starting_structure": "a calculated one from the Alexandria database"}, "ground_state": {"method": "r²SCAN", "program": "dft", "energy_above_hull_meV_per_atom": 65}, "notes_on_the_results": {"notes": ["By their coarse meshes of k-points, the list's energies can be several meV off.", "The polarisation is averaged over about 0.1 eV, and is negative since it favours the minority spin.", "The magnetic order is undecided, since a rougher run with opposed spins, which are slight within the atomic spheres, ended near or below parallel spins and wasn't followed up. The values are for the lowest of the other states. DFT often gives a metal weak moments that the real one lacks, so this one's may not be real.", "No state is clearly lower than this one, of those found from seven collinear starts. The list's distances and energies, per In, are from rougher runs with fewer k-points, on the structure relaxed from parallel spins. With the two compared states relaxed and with the full k-points, the best other state lies 4.8 meV per In higher. One rougher run, whose opposed spins are slight within the atomic spheres, ended 0.8 meV per In below parallel spins, and isn't counted among the other states. So parallel spins may lead by less or not at all."]}}